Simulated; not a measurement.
{"formula": "La3AuGa2", "space_group": "P4/mmm", "property": "orbital make-up of the electronic states", "method": {"name": "r²SCAN, with Löwdin's projections of the states", "program": "our DFT code", "known_error": "In our tests on 61 crystals, our DFT code and VASP agreed within 0.05 eV on a centre and 1 point on a share nine times in ten, but another choice of orbitals often changes a share by 10 to 60% of itself, and typically moves a centre by 0.1 eV, or by 0.3 for an early metal's d and 0.7 for a metal's p."}, "notes": ["Our DFT code projects the states on free atoms' orbitals, made orthogonal by Löwdin's method, and our own script averages over energy, so counts and shares are approximate.", "A shell's centre is the mean energy of the middle 80% of its filled states, over all its element's atoms, and its marks are the means around their 10% and 90% points. Its count includes its share of the bonds, so a formally empty shell has one too.", "Energies are from the Fermi level, and states are counted down to −12 eV, or −17 for La 5d, Ga 4s and Ga 4p. A shell may have gaps between its marks, so its centre is a mean and needn't be a level. Weight in a distant band can pull a mark far out, and the centre too.", "Densities of states are of both spins, and are converged to about 5%, except beside narrow peaks and in dips. Those at the Fermi level are averaged over about 0.1 eV, so beside a steep edge they take in its tail.", "The rest of the states lies in shells that aren't named, such as most elements' outer s, or in no orbital, as between the atoms. Most metals' empty p shells aren't projected on, so their neighbours' counts and shares take in part of that weight.", "The d shell of La is wide enough to take in part of the neighbours' states, so its weight in the filled states and at the Fermi level can be too high.", "The f shell of La is empty in the free atom, so its count is mixed in from other states, and its weight in the filled states and at the Fermi level depends much on the projection.", "These states are calculated without spin–orbit coupling, which would split Au 5d."], "values": {"filled_shells": {"La 5d": {"electrons_per_atom": 2.2, "centre_eV": -2.05, "lower_mark_eV": -5.7, "upper_mark_eV": -0.2}, "La 4f": {"electrons_per_atom": 0.2, "centre_eV": -1.32, "lower_mark_eV": -4.8, "upper_mark_eV": -0.1}, "Au 5d": {"electrons_per_atom": 9.6, "centre_eV": -4.75, "lower_mark_eV": -5.2, "upper_mark_eV": -4.2}, "Ga 4s": {"electrons_per_atom": 1.2, "centre_eV": -5.85, "lower_mark_eV": -6.6, "upper_mark_eV": -3.9}, "Ga 4p": {"electrons_per_atom": 1.9, "centre_eV": -1.36, "lower_mark_eV": -3.3, "upper_mark_eV": -0.3}}, "states_at_the_fermi_level_per_eV_per_atom": 0.96, "mean_states_per_eV_per_atom_in_ranges_from_the_fermi_level": {"−1.5 to 0 eV": 0.72, "−0.3 to 0 eV": 0.89, "0 to 0.3 eV": 0.68, "0 to 1.5 eV": 1.14}, "shares_at_the_fermi_level_percent": {"La 5d": 60, "Ga 4p": 22, "La 4f": 6, "Au 5d": 4, "Ga 4s": 1, "the rest": 7}, "states_at_the_fermi_level_per_eV_per_atom_of_its_element": {"La 5d": 1.15, "La 4f": 0.12, "Au 5d": 0.2, "Ga 4s": 0.043, "Ga 4p": 0.63}}, "structure": {"cell": {"a": 3.711, "c": 11.704}, "sites": [["La", "1a", 0, 0, 0], ["La", "2g", 0, 0, 0.3331], ["Au", "1d", 0.5, 0.5, 0.5], ["Ga", "2h", 0.5, 0.5, 0.1698]], "relaxed_in": "r²SCAN", "starting_structure": "a calculated one from the Alexandria database"}, "ground_state": {"method": "r²SCAN", "program": "our DFT code", "energy_above_hull_meV_per_atom": 78, "magnetic_order": "none"}, "notes_on_the_results": {"notes": ["Within 1.5 eV of the Fermi level the density of states, per eV and atom and averaged over about 0.1 eV, is highest (1.90) at +1.25 eV. Within 1.5 eV of the Fermi level it is lowest (0.54) at +0.50 eV."]}, "run_times": {"this_property": ["Our DFT code, r²SCAN single point with density of states (6 atoms, 300 k-points, 1,944-point k-mesh for the density of states): 36 s on 4 vCPUs (AMD EPYC)."]}}